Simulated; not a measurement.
{"film": "amorphous CaMgSi₂O₆", "guest": "Tl", "charge": "+1", "method": "Plane-wave PAW DFT in our DFT code, at Γ, in fixed periodic cells with one added atom of the guest. Many starts were proposed by a learned potential, and r²SCAN found every structure here, with a cutoff of 330 eV, coarse grids and a held total spin. Energies are single points at those structures, with a free spin and the program's search for lower electronic states, in r²SCAN, r²SCAN+rVV10 and PBEsol at 570 eV, and in HSE06 and DD-PBE0 at 510 eV. (The cutoffs are smooth, and the program's warnings quote their upper ends, 10% higher.) Another method may prefer another site, spin or path than r²SCAN's. DD-PBE0 is PBE0 with 1/ε∞ of exact exchange, here 0.38. A full shell with a wide gap was tested for a magnetic state only in r²SCAN. There is no spin–orbit coupling, and no thermal or zero-point term. A cell's highest filled and lowest empty Kohn–Sham levels are given where they lie at the guest, shifted for its images, which can put them outside the gap.", "cells": "The film is modelled by 6 periodic cells, with no surface, which were chosen from 8 for a low energy, a wide gap and few dangling bonds. First the learned potential PET-MAD-S 1.6 quenched them from the melt at a median rate of about 70 K/ps, with springs to keep hot anions from pairing. r²SCAN, in an earlier build of our DFT code, then aged each by keeping whichever of over 100 local disturbances lowered it, and r²SCAN+rVV10 relaxed it to zero stress. This record uses 2 of them.", "check_against_measurements": "This film and charge haven't been checked. In the method's main check, which it missed, singly charged ions' barriers in SiO₂ and As₂Se₃ were about a quarter too low. Six looser comparisons were from 56% too low to 31% too high, and four disputed or doubtful measurements were missed by factors of 2 to 9.", "known_errors": "Cells' barriers scatter by a median 21% of their mean. A missed chain leaves a barrier too high, and a missed site too low. Searched twice as hard from another seed, 11 barriers under 2.8 eV moved by a mean of 7% (37% at worst). Higher ones are usually too high: 11 moved by a mean of 12% (39% at worst), mostly downwards. The RPA, at r²SCAN's structures, differed from 113 full shells' barriers by a mean of 4%, and VASP's r²SCAN from 14 barriers by 1%. In cells four times as large, 9 barriers at charge +1 moved by a mean of 1.4%, and 3 other saddles weren't found again. Real films have rarer and deeper traps, and other defects, than a few small cells do.", "film_alone": {"atoms_in_a_cell": {"Ca": 11, "Mg": 11, "O": 66, "Si": 22}, "density_g_per_cm3": 2.88, "r²SCAN_permittivity_at_Γ_as_a_median_of_three_cells": {"static": 7.91, "optical": 2.63}, "gap_at_Γ_eV": {"r²SCAN": 4.8, "r²SCAN+rVV10": 4.7, "PBEsol": 4.13, "HSE06": 5.9, "DD-PBE0": 7.95}}, "definitions": "A cell's barrier is the highest top on the lowest chain of hops found that takes the guest from its lowest site to a site at least 10 Å away, and counts from the lowest site. The search, in r²SCAN, pulled the guest from the low sites in many directions, ran elastic bands between some of them, converged the saddles that mattered, and relaxed to both sides of each. The other methods were run only at the first site and r²SCAN's one or two highest tops, so they can miss their own highest. It's that atom's own barrier, with no field and no other defect. The charge is the whole cell's, and the barrier has no correction for its images. The film's strain energy is that of its atoms as they stand, with the guest taken away, over the untouched film. Its lasting change compares the last site with the first, each emptied and relaxed. Two of the film's atoms count as bonded up to 0.33 Å over their covalent radii's sum, unless both are Si, Ge, B or P and they share two or more N, O or C neighbours. A bond is listed as broken or made only if their distance also changes by over 0.5 Å, and a metal's contacts with metals, Si or Ge aren't listed.", "this_charge's_mean_energy_over_the_stablest_at_mid-gap_eV": {"r²SCAN": 0.0, "HSE06": 0.0}, "mean_barrier_eV": {"r²SCAN": 2.82, "r²SCAN+rVV10": 2.83, "PBEsol": 2.54, "HSE06": 2.74, "DD-PBE0": 2.72}, "methods_spread_percent_of_r²SCAN's": 10, "methods_agree_on_the_cells'_order": true, "rates": {"about": "log₁₀ of the rate a second of such a move, from each method's mean barrier, with an assumed prefactor of 10¹³ a second, no field, and the film and the charge unchanged. An error of 0.2 eV is 1.5 powers of ten at 400 °C.", "100 °C": {"r²SCAN": -25.1, "r²SCAN+rVV10": -25.2, "PBEsol": -21.3, "HSE06": -24.0, "DD-PBE0": -23.7, "r²SCAN's_slowest_and_fastest_cells": [-28.7, -21.4]}, "400 °C": {"r²SCAN": -8.1, "r²SCAN+rVV10": -8.2, "PBEsol": -6.0, "HSE06": -7.5, "DD-PBE0": -7.4, "r²SCAN's_slowest_and_fastest_cells": [-10.1, -6.1]}}, "by_cell": {"cell 1": {"search": "6 paths that a learned potential proposed, 173 pulls and 3 bands met 88 sites and 28 converged saddles, in 7,990 force calls, of which the last 3,724 gained little or nothing.", "barrier_eV": {"r²SCAN": 2.55, "r²SCAN+rVV10": 2.56, "PBEsol": 2.31, "HSE06": 2.49, "DD-PBE0": 2.49}, "r²SCAN": {"lowest_site": {"film's_bonds_changed": {"broken": {"Ca–O": 4, "Mg–O": 2}, "made": {"Ca–O": 5, "Mg–O": 1}}, "neighbours_Å": "O 2.60, O 2.65, Ca 3.24", "guest's_Bader_charge_e": 0.76, "cell's_moment_μB": 0, "highest_filled_level": {"over_the_film's_valence_edge_eV": 0.27, "share_on_the_guest": 0.27}, "film's_strain_energy_eV": 0.79, "atoms_within_3.6_Å_of_the_guest_xyz": "O -0.02 0.72 -2.49; O -2.34 1.22 -0.26; O 0.14 0.73 2.72; O 1.97 -1.81 -0.92; O 0.78 -2.31 1.55; O 1.15 2.62 -0.85; O -1.38 -2.75 -0.23; Si 0.63 2.19 -2.30; Ca -1.97 1.51 2.08; O 3.26 0.11 0.29; Si 1.90 -2.77 0.46; Mg 0.71 -1.15 3.11; Si 3.35 -0.82 -1.03"}, "highest_top": {"distance_from_the_lowest_site_Å": 10.1, "film's_bonds_changed_since_then": {"broken": {"Ca–O": 7, "Mg–O": 1}, "made": {"Ca–O": 5, "Mg–O": 2}}, "neighbours_Å": "O 2.44, O 2.59, O 2.67", "guest's_Bader_charge_e": 0.78, "cell's_moment_μB": 0, "highest_filled_level": {"over_the_film's_valence_edge_eV": 0.6, "share_on_the_guest": 0.34}, "film's_strain_energy_eV": 3.4, "atoms_within_3.6_Å_of_the_guest_xyz": "O -1.38 -1.57 1.26; O 2.41 -0.81 0.49; O -0.13 2.12 -1.62; O -2.54 -0.63 -0.83; O 0.88 -0.41 2.68; Si -2.81 -1.19 0.71; O 0.57 -1.18 -2.89; Si 2.09 -1.27 2.04; Ca 1.45 0.99 -2.79; O -2.17 2.40 1.21; Mg -0.50 -2.11 2.85"}, "hops": [{"top_eV": 1.81, "neighbours_at_the_top_Å": "O 2.44, O 2.56, O 2.56, Ca 2.82", "next_site_eV": 0.32, "neighbours_there_Å": "O 2.47, Si 2.94, Ca 3.27", "guest_moves_Å": 3.8, "film's_largest_move_Å": 3.3, "lesser_sites_passed": 4}, {"top_eV": 1.74, "neighbours_at_the_top_Å": "O 2.35, O 2.52, O 2.59, Mg 2.74", "next_site_eV": 1.01, "neighbours_there_Å": "O 2.51, O 2.55, O 2.64, Ca 3.06", "guest_moves_Å": 2.9, "film's_largest_move_Å": 1.4, "lesser_sites_passed": 1}, {"top_eV": 1.24, "neighbours_at_the_top_Å": "O 2.54, O 2.64, O 2.66, Ca 2.97", "next_site_eV": 0.2, "neighbours_there_Å": "O 2.57, O 2.59, O 2.69", "guest_moves_Å": 2.1, "film's_largest_move_Å": 2.3}, {"top_eV": 2.55, "neighbours_at_the_top_Å": "O 2.44, O 2.59, O 2.67", "next_site_eV": 0.93, "neighbours_there_Å": "O 2.57, O 2.64", "guest_moves_Å": 3.7, "film's_largest_move_Å": 3.7}], "film's_bonds_changed_at_the_end": {"broken": {"Ca–O": 7, "Mg–O": 1}, "made": {"Ca–O": 9}}, "lasting_change_in_the_film_eV": 0.36}}, "cell 2": {"search": "13 paths that a learned potential proposed, 761 pulls (21 of them drawing together atoms of the film that had lost a bond) and 12 bands met 232 sites and 87 converged saddles, in 29,825 force calls, of which the last 7,229 gained little or nothing. It had gone on from a lower site that was found after it first ended.", "barrier_eV": {"r²SCAN": 3.09, "r²SCAN+rVV10": 3.1, "PBEsol": 2.76, "HSE06": 2.99, "DD-PBE0": 2.95}, "r²SCAN": {"lowest_site": {"film's_bonds_changed": {"broken": {"Ca–O": 2, "Mg–O": 5, "Si–O": 2}, "made": {"Ca–O": 2, "Mg–O": 6, "Si–O": 1}}, "neighbours_Å": "O 2.65, O 2.71", "guest's_Bader_charge_e": 0.76, "cell's_moment_μB": 0, "film's_strain_energy_eV": 0.45, "atoms_within_3.6_Å_of_the_guest_xyz": "O -2.03 0.80 1.50; O -2.08 -1.70 0.34; O 1.50 -0.60 2.23; O 2.67 0.77 0.06; O 0.20 1.28 -2.51; O -0.13 -1.59 -2.36; Si -0.45 -0.08 -3.06; Si -2.67 -0.69 1.45; O 1.46 1.89 2.10; Si 2.26 2.18 0.72; O -2.04 -0.08 -2.60; O 1.20 3.14 -0.18; Si 1.20 0.73 3.22"}, "highest_top": {"distance_from_the_lowest_site_Å": 2.9, "film's_bonds_changed_since_then": {"broken": {"Ca–O": 3, "Mg–O": 2}, "made": {"Ca–O": 3, "Mg–O": 3}}, "neighbours_Å": "O 2.29, O 2.46, O 2.58, O 2.63, Ca 2.91, Mg 3.33", "guest's_Bader_charge_e": 0.68, "cell's_moment_μB": 0, "highest_filled_level": {"over_the_film's_valence_edge_eV": -0.06, "share_on_the_guest": 0.3}, "lowest_empty_level": {"over_the_film's_valence_edge_eV": 4.33, "share_on_the_guest": 0.39}, "film's_strain_energy_eV": 2.65, "atoms_within_3.6_Å_of_the_guest_xyz": "O 0.55 1.90 1.16; O -2.42 -0.30 0.30; O 2.50 0.61 -0.11; O -1.63 1.78 -1.06; Si -2.49 0.40 -1.24; Si 2.71 -0.97 0.34; Ca -0.15 -2.48 -1.52; O -1.89 -0.76 -2.17; O 1.96 -2.21 -0.45; Si 2.13 1.98 0.79; O 2.27 -1.03 1.89; Mg -1.39 2.72 0.94; Mg 0.72 -1.01 3.09; O -1.66 -2.92 0.01; Si -2.83 -1.89 0.32"}, "hops": [{"top_eV": 3.09, "neighbours_at_the_top_Å": "O 2.29, O 2.46, O 2.58, O 2.63, Ca 2.91, Mg 3.33", "next_site_eV": 0.38, "neighbours_there_Å": "O 2.38, O 2.50, O 2.65, Mg 3.19", "guest_moves_Å": 6.4, "film's_largest_move_Å": 0.3, "lesser_sites_passed": 3}, {"top_eV": 2.96, "neighbours_at_the_top_Å": "O 2.40, O 2.40, O 2.62, O 2.68, Si 2.76, Si 2.85, Ca 2.92", "next_site_eV": 2.51, "neighbours_there_Å": "O 2.41, O 2.58, O 2.69, Mg 2.76, Ca 3.03", "guest_moves_Å": 3.7, "film's_largest_move_Å": 0.9, "lesser_sites_passed": 1}, {"top_eV": 2.97, "neighbours_at_the_top_Å": "O 2.30, O 2.49, O 2.60, Mg 2.62, O 2.69", "next_site_eV": 0.0, "neighbours_there_Å": "O 2.65, O 2.71", "guest_moves_Å": 4.1, "film's_largest_move_Å": 0.8}], "film's_bonds_changed_at_the_end": "none", "lasting_change_in_the_film_eV": 0.0}}}, "run_times": ["further relaxations at one charge, in r²SCAN at the searches' cutoff, in our DFT code, 2 runs (111 atoms): 63 to 74 s each on one H100.", "a stretch of the search for hops, in r²SCAN at the searches' cutoff, in our DFT code, 5 runs (111 atoms): 314 to 2,119 s each on one H100.", "searches for saddles and their ends with a learned potential, and not DFT, 4 runs (111 atoms): 382 to 528 s each on one shared H100.", "saddles from proposed paths, in r²SCAN at the searches' cutoff, in our DFT code, 2 runs (111 atoms): 95 to 255 s each on one H100.", "single points in r²SCAN, with the search for lower states, in our DFT code, 8 runs (110 to 111 atoms): 100 to 434 s each on 8 vCPUs (AMD EPYC 9755).", "single points in r²SCAN, then r²SCAN+rVV10, then PBEsol, with the search for lower states, in our DFT code, 5 runs (111 atoms): 92 to 110 s each on 8 vCPUs (AMD EPYC 9755).", "single points in HSE06, then DD-PBE0, with the search for lower states, in our DFT code, 5 runs (111 atoms): 15 to 34 s each on one H100.", "relaxations of the film with the guest taken out, in r²SCAN at the searches' cutoff, in our DFT code, 3 runs (110 atoms): 138 to 476 s each on 4 vCPUs (AMD EPYC 9755)."]}